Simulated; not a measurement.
{"formula": "SrMg2As2", "space_group": "P-3m1", "property": "large polarons", "method": {"name": "r²SCAN+rVV10, by Fröhlich's model and Feynman's solution of it, from the band masses, the Born charges and the vibrations at Γ, with the response to a field in r²SCAN", "program": "dft", "known_error": "In our tests on six simple semiconductors and halides, the electrons' coupling lay within 20% of the value that follows from measurements in five (listed by Devreese, arXiv:cond-mat/0004497) and was half of it in CuCl (whose measured phonon we took from memory), and holes, edges of d or f bands and compounds of Pb, Bi or Po weren't tested."}, "notes": ["Spin–orbit coupling is left out. Where the edge is made of the p, d or f levels of As, it can change a mass severalfold, and the other values change with the mass.", "Masses are in electron masses, at the polar phonons' energy from each band edge, and α is the Fröhlich coupling. The model leaves out short-range forces, which can trap a carrier whatever its α.", "The remaining notes are on the crystal's structure and ground state.", "The gap in r²SCAN+rVV10 is typically 20 to 30% too narrow, by our tests."], "values": {"electron_frohlich_coupling": 0.913, "electron_polaron_binding_meV": 27, "electron_polaron_mass_m_e": 0.47, "hole_frohlich_coupling": 0.944, "hole_polaron_binding_meV": 28, "hole_polaron_mass_m_e": 0.74, "mean_longitudinal_polar_phonon_meV": 29}, "structure": {"cell": {"a": 4.402, "c": 7.381}, "sites": [["Sr", "1a", 0, 0, 0], ["Mg", "2d", "1/3", "2/3", 0.3714], ["As", "2d", "1/3", "2/3", 0.7381]], "relaxed_in": "r²SCAN+rVV10", "starting_structure": "a calculated one from the Materials Project"}, "ground_state": {"method": "r²SCAN+rVV10", "program": "dft", "energy_above_hull_meV_per_atom": 0, "magnetic_order": "none"}, "notes_on_the_results": {"notes": ["ε∞ is 7.44 and ε₀ is 13.0, and 1/ε∞ − 1/ε₀, as a mean over directions, is 0.0573. The longitudinal polar modes that screen most lie between 16 and 38 meV.", "Electrons, at M: the conductivity mass is 0.38, and α uses ⟨√m⟩² = 0.52. Summed over the polar modes, α is 0.91, and with a mean phonon of 29 meV the length √(ħ/2mω) is 15.8 Å. The polaron is bound by 27.0 meV, and its mass is 0.47. With the band's anisotropy, the coupling is taken to add to the polaron's mass as α = 1.27 would in a round band. By direction and band, the masses run from about 0.16 to 2.4 or more, so one mass stands for them only roughly.", "Holes, at Γ: the conductivity mass is 0.62, and α uses ⟨√m⟩² = 0.57, over 3 bands. Summed over the polar modes, α is 0.94, and with a mean phonon of 29 meV the length √(ħ/2mω) is 15.1 Å. The polaron is bound by 28.0 meV, and its mass is 0.74. By direction and band, the masses run from about 0.13 to 1.5 or more, so one mass stands for them only roughly."]}, "run_times": {"this_property": ["r²SCAN+rVV10 finite-difference Γ-point phonons with their ground state (5 atoms, 144 k-points): 28 s on 16 vCPUs (AMD EPYC).", "r²SCAN DFPT permittivity and Born charges with their ground state (5 atoms, 144 k-points, 600-point k-mesh for the field's response in a reduced basis): 1.7 min on 4 vCPUs (AMD EPYC).", "r²SCAN+rVV10 single point with band energies, 2 runs (5 atoms, 75 k-points): 7 s (bands at 56 k-points) and 9 s (bands at 98 k-points) on 4 vCPUs (AMD EPYC).", "Together these used 15 vCPU-minutes."]}}